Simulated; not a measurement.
{"formula": "Na2PtS2", "space_group": "Cmc2_1", "property": "relaxed structure and formation energy", "method": {"name": "r²SCAN", "program": "our DFT code", "known_error": "On compounds other than oxides and halides in our tests, it missed measured formation enthalpies by 0.06 eV per atom and volumes by 1.6% on average. Its competing phases and elements may have used any of our builds. Put on one zero, their energies agreed within 0.13 meV per atom in nine of ten, but about one magnetic run in fifty ended in another state."}, "notes": ["A learned potential took the relaxation's first steps, and DFT finished it. No distortion of lower symmetry was looked for, except any that an order of spins or orbitals brings, so the crystal may be unstable against one.", "The values with spin–orbit coupling rest on a further run, with no atom moved. All the others leave it out. In our tests on six compounds, our DFT code and VASP differed by 0.01 eV per atom on average in the coupling's effect on the formation energy.", "The hull is built from a list of measured and predicted phases of these elements, in the same method. Most of those were relaxed by a learned potential and then loosely by DFT, which in a few left the potential's cell as it was.", "In our tests the cohesive energies of 22 transition metals missed by 0.4 eV per atom on average, and a compound carries its elements' errors in proportion.", "A label such as Na1 counts that element's sites, in the structure's order.", "The formation energy is relative to bcc Na, fcc Pt and orthorhombic S₈.", "The gap in r²SCAN is typically 20 to 30% too narrow, by our tests."], "values": {"formation_energy_eV_per_atom": -1.032, "energy_above_hull_meV_per_atom": 0, "cohesive_energy_eV_per_atom": 3.78, "band_gap_eV": 1.42, "gap_is_direct": false, "least_direct_gap_eV": 1.92, "density_g_per_cm3": 5.06, "volume_Å3_per_atom": 20.01, "magnetic_order": "none", "formation_energy_with_spin_orbit_eV_per_atom": -1.021, "band_gap_with_spin_orbit_eV": 1.41, "least_direct_gap_with_spin_orbit_eV": 1.82, "dimensions_of_bonding": 3, "is_polar": true, "nearest_neighbours_Å": {"Pt–S": 2.36, "Na–S": 2.82}, "neighbours": {"Na1": "5 S at 2.82 to 2.98 Å and 2 Pt at 3.06 Å", "Na2": "6 S at 2.92 to 3.24 Å and 2 Pt at 3.20 Å [distorted NaS₆ trigonal prism]", "Pt": "4 S at 2.36 Å and 2 Na at 3.06 Å [PtS₄ square, angles 82 to 98°]", "S1": "2 Pt at 2.36 Å (98° apart) and 5 Na at 2.82 to 2.95 Å", "S2": "2 Pt at 2.36 Å (98° apart) and 6 Na at 2.83 to 3.24 Å"}, "shortest_distances_of_other_pairs_Å": {"Na–Na": 3.56, "Pt–Pt": 3.56}, "lowest_mixture_of_other_formulas": [{"formula": "Na2Pt3S4", "space_group": "Immm", "share_of_atoms": 0.6, "formation_energy_eV_per_atom": -0.82, "structure_is_from": "our own calculations"}, {"formula": "Na2S", "space_group": "Fm-3m", "share_of_atoms": 0.4, "formation_energy_eV_per_atom": -1.274, "structure_is_from": "the Materials Project"}], "energy_above_that_mixture_meV_per_atom": -30}, "structure": {"cell": {"a": 3.56, "b": 10.368, "c": 10.844}, "sites": [["Na", "4a", 0, 0.0676, 0], ["Na", "4a", 0, 0.3282, 0.2156], ["Pt", "4a", 0, 0.3647, 0.8772], ["S", "4a", 0, 0.0506, 0.2593], ["S", "4a", 0, 0.2198, 0.4955]], "relaxed_in": "r²SCAN", "before_relaxation": {"source": "a calculated one from the Materials Project", "space_group": "Cmc2_1", "cell": {"a": 3.561, "b": 10.313, "c": 10.828}, "sites": [["Na", "4a", 0, 0.0685, 0], ["Na", "4a", 0, 0.328, 0.2176], ["Pt", "4a", 0, 0.3652, 0.8785], ["S", "4a", 0, 0.0505, 0.2602], ["S", "4a", 0, 0.2189, 0.4974]]}}, "notes_on_the_results": {"notes": ["Through its 5 S, Na1 shares a face with 1 Na, edges with 5 Na and 3 Pt, and corners with 10 Na (Na–S–Na 78 to 158°) and 4 Pt. Through its 6 S, Na2 shares a face with 1 Na, edges with 7 Na and 4 Pt, and corners with 10 Na (Na–S–Na 119 to 143°) and 4 Pt. Through its 4 S, Pt shares edges with 7 Na and 2 Pt, and corners with 8 Na.", "Another structure of this formula, one built by analogy with a form of K₂PtS₂, in space group Immm, lies 17 meV per atom above the crystal.", "The relaxed crystal is itself among the listed phases, one from the Materials Project, and the Materials Project or the COD lists a sample in its space group.", "No moments survive from a start with parallel spins.", "The band gap is indirect, from the zone-boundary point k = (0, 1, 0) to a point near k = (0.25, 0.01, 0). The least direct gap lies at a point near k = (0.21, 0, 0). Here k is in the reciprocal axes of the conventional cell."]}, "run_times": {"relaxation_and_ground_state": ["Our DFT code, r²SCAN single point, 3 runs (10 atoms): from 9 s (40 k-points) to 44 s (81 k-points, spin-polarised) on 4 vCPUs, summing to 68 s.", "Our DFT code, r²SCAN relaxation (10 atoms, 81 k-points, 5 steps): 36 s on 4 vCPUs (Intel Xeon).", "Our DFT code, r²SCAN single point with band energies, 3 runs (10 atoms, 81 k-points): from 10 s (bands at 20 k-points) to 21 s (bands at 82 k-points) on 4 vCPUs (AMD EPYC), summing to 42 s.", "Our DFT code, r²SCAN+SOC single point with band energies (10 atoms, 40 k-points, bands at 12 k-points): 10 s on 16 vCPUs (AMD EPYC).", "Together these used 12 vCPU-minutes."]}}